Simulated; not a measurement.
{"material": "amorphous Hf₀.₇Ca₀.₃O₁.₇ on 4H-SiC", "family": "amorphous insulators on GaN and silicon carbide", "design": {"channel": "4H-SiC", "host": "Hf", "guest": "Ca", "share": 0.3, "nitrogen": 0}, "what": "one cell of amorphous Hf₀.₇Ca₀.₃O₁.₇", "formula": "Ca11Hf26O63", "method": "Quenched from the melt with the learned potential PET-MAD, which also gave the vibrations, and relaxed with its cell in r²SCAN (our DFT code). The gap with vibrations is from one snapshot, so its difference from the gap at rest is noisy. A gap is at Γ. It passes over one filled level for every 20 anions, and up to as many empty ones that are spread over fewer than ten atoms. The optical permittivity is from r²SCAN in VASP.", "check_against_measurements": {"summary": "Barriers for holes were compared with 18 photoemission values from three groups, mostly of simple oxides on GaN. A change of insulator within one group's values was 0.63 eV off, against 1.03 eV for predicting no change, but among the metal oxides alone it was hardly better than predicting no change. Barriers for electrons failed the same check (1.6 eV off, no better than no change), and oxynitrides, the interface's own dipole and the other properties are unchecked.", "properties": {"barrier for holes": {"bar": "missed, with an error in a change of 0.63 eV, where 0.5 was allowed and predicting no change gives 1.03", "least_change_taken_as_resolved": "0.65 eV"}}, "failed": {"barrier for electrons": "an error in a change of 1.63 eV, against a bar of 0.50 and 1.60 for predicting no change"}}, "known_limit": "Against 12 measured cases on GaN and SiC, ten of this method's conduction edges were within about 0.8 eV, as often high as low. MgO's was about 3 eV too low, and that of an oxide of Al and Ti 1.5 eV too high. So a change in the barrier for electrons between insulators was no better than predicting none.", "caveats": ["By our own rule, a cell is partly crystallised if its cations' strongest Bragg peak is over half a perfect crystal's. Glassy ones have 0.15 to 0.4 of it, and some lie between.", "The hybrid's gaps of these glasses can miss those of real films by about 2 eV either way. Silica's is 9.9 eV against a measured 8.9 (Afanas'ev and Stesmans, 2000), and MgO's barriers on GaN are 2.3 eV for holes and 0.1 for electrons, against a measured 1.2 and 2.8 (Supardan and colleagues, 2019)."], "quench_ps": 14.1, "partly_crystallised": false, "density_g_cm3": 7.255, "optical_permittivity_zz": 3.724, "gap_ev": {"r2scan": 4.191, "hse06": 5.23, "dielectric_dependent_pbe0": 6.146, "dielectric_dependent_pbe0_with_vibrations": 6.052}, "cations": {"Ca": {"anions_around": 6.182, "median_bond_angstrom": 2.388}, "Hf": {"anions_around": 6.038, "median_bond_angstrom": 2.088}}, "largest_force_left_ev_angstrom": 0.027, "structure_from_learned_potential": {"lattice_angstrom": [[11.17, 0.0, 0.0], [0.0, 11.17, 0.0], [0.0, 0.0, 11.17]], "sites_fractional": [["Hf", 0.9831, 0.3323, 0.7803], ["Hf", 0.1263, 0.7125, 0.4243], ["O", 0.2074, 0.0319, 0.3174], ["Ca", 0.7622, 0.3147, 0.2996], ["Ca", 0.7077, 0.655, 0.423], ["O", 0.1415, 0.5306, 0.4786], ["Hf", 0.8983, 0.9568, 0.3091], ["Ca", 0.3542, 0.8989, 0.2591], ["O", 0.9401, 0.614, 0.3938], ["O", 0.4235, 0.0515, 0.4068], ["Hf", 0.4913, 0.1963, 0.5069], ["O", 0.5761, 0.5156, 0.7656], ["O", 0.769, 0.2367, 0.1201], ["Ca", 0.2151, 0.4466, 0.2798], ["O", 0.6501, 0.7942, 0.5638], ["O", 0.715, 0.9623, 0.3638], ["O", 0.7867, 0.5531, 0.58], ["Hf", 0.1711, 0.3127, 0.0058], ["O", 0.5329, 0.7971, 0.312], ["O", 0.2744, 0.829, 0.0859], ["Hf", 0.7169, 0.9465, 0.5423], ["Hf", 0.234, 0.0925, 0.8275], ["O", 0.3644, 0.9419, 0.6309], ["O", 0.0165, 0.0203, 0.1617], ["O", 0.1438, 0.2523, 0.8253], ["O", 0.9497, 0.7773, 0.7887], ["O", 0.3964, 0.6505, 0.9985], ["O", 0.6253, 0.1205, 0.8336], ["Hf", 0.218, 0.6591, 0.0611], ["O", 0.6625, 0.5181, 0.2709], ["Hf", 0.4516, 0.8269, 0.9876], ["O", 0.3892, 0.6731, 0.6547], ["Ca", 0.8343, 0.3838, 0.0071], ["O", 0.8872, 0.3509, 0.4546], ["Ca", 0.255, 0.7846, 0.7346], ["Hf", 0.4575, 0.5146, 0.6326], ["Hf", 0.233, 0.3548, 0.5493], ["Hf", 0.7972, 0.1134, 0.8032], ["O", 0.0179, 0.8203, 0.3134], ["Hf", 0.8855, 0.1176, 0.0706], ["O", 0.3976, 0.1454, 0.7903], ["O", 0.5877, 0.2848, 0.3891], ["Hf", 0.6971, 0.6032, 0.1164], ["Hf", 0.9544, 0.4954, 0.5298], ["Hf", 0.267, 0.0175, 0.492], ["Hf", 0.9861, 0.1991, 0.5072], ["O", 0.0578, 0.3424, 0.6103], ["O", 0.8633, 0.5357, 0.1369], ["O", 0.514, 0.3267, 0.6247], ["O", 0.1219, 0.2691, 0.3983], ["O", 0.7918, 0.9841, 0.1606], ["O", 0.3924, 0.5435, 0.2245], ["O", 0.5896, 0.0663, 0.5985], ["O", 0.5252, 0.5648, 0.4723], ["O", 0.2268, 0.477, 0.0672], ["O", 0.9609, 0.517, 0.7234], ["O", 0.7869, 0.7486, 0.2324], ["Hf", 0.1131, 0.1624, 0.2481], ["Ca", 0.1018, 0.9169, 0.0063], ["O", 0.4962, 0.9578, 0.1145], ["O", 0.9336, 0.1322, 0.3452], ["Hf", 0.5023, 0.444, 0.3309], ["O", 0.2422, 0.2638, 0.1762], ["O", 0.2151, 0.1097, 0.9993], ["O", 0.8083, 0.9578, 0.7072], ["O", 0.0926, 0.0519, 0.5614], ["Hf", 0.641, 0.8822, 0.2067], ["O", 0.6261, 0.7642, 0.0592], ["O", 0.0276, 0.4349, 0.9284], ["O", 0.1403, 0.6352, 0.241], ["O", 0.8058, 0.6143, 0.903], ["O", 0.9106, 0.2132, 0.9085], ["O", 0.896, 0.9296, 0.4986], ["O", 0.7872, 0.3616, 0.7989], ["O", 0.3676, 0.3239, 0.9659], ["O", 0.3493, 0.9288, 0.8708], ["O", 0.6088, 0.4866, 0.0194], ["O", 0.8511, 0.0003, 0.9333], ["Ca", 0.7623, 0.8255, 0.881], ["Hf", 0.4302, 0.4655, 0.0613], ["O", 0.3556, 0.3846, 0.4237], ["O", 0.2676, 0.8204, 0.4272], ["O", 0.0225, 0.2545, 0.1085], ["O", 0.1713, 0.6703, 0.885], ["Hf", 0.9555, 0.6703, 0.2157], ["O", 0.5659, 0.8643, 0.8484], ["Hf", 0.9919, 0.9089, 0.6609], ["Ca", 0.4122, 0.172, 0.1069], ["Hf", 0.9972, 0.6282, 0.8729], ["Ca", 0.4564, 0.7753, 0.5022], ["O", 0.491, 0.3409, 0.1763], ["O", 0.1131, 0.9619, 0.7908], ["O", 0.3029, 0.4372, 0.6812], ["O", 0.9004, 0.1848, 0.6684], ["Ca", 0.5252, 0.3015, 0.8195], ["O", 0.0232, 0.7155, 0.0482], ["O", 0.0867, 0.7772, 0.5876], ["Hf", 0.4933, 0.0006, 0.7553], ["Hf", 0.7494, 0.525, 0.7517], ["O", 0.3045, 0.1868, 0.5613]]}, "structure_after_r2scan": {"lattice_angstrom": [[11.214, -0.009, -0.075], [-0.009, 10.866, 0.003], [-0.075, 0.003, 11.438]], "sites_fractional": [["Hf", 0.989, 0.3268, 0.7805], ["Hf", 0.1231, 0.7145, 0.4292], ["O", 0.2076, 0.0278, 0.3185], ["Ca", 0.7688, 0.3214, 0.3012], ["Ca", 0.7151, 0.6659, 0.4206], ["O", 0.1393, 0.5311, 0.4842], ["Hf", 0.8936, 0.9635, 0.3144], ["Ca", 0.3524, 0.8864, 0.2588], ["O", 0.9369, 0.5897, 0.3794], ["O", 0.4333, 0.0332, 0.4053], ["Hf", 0.4992, 0.1916, 0.4986], ["O", 0.5787, 0.5181, 0.7492], ["O", 0.7705, 0.2549, 0.1192], ["Ca", 0.2191, 0.4531, 0.2823], ["O", 0.6568, 0.7911, 0.577], ["O", 0.7274, 0.9198, 0.3765], ["O", 0.7964, 0.559, 0.5738], ["Hf", 0.1666, 0.3115, 0.0131], ["O", 0.5356, 0.79, 0.3076], ["O", 0.2718, 0.8349, 0.0818], ["Hf", 0.7215, 0.9478, 0.5506], ["Hf", 0.2374, 0.0913, 0.8396], ["O", 0.3698, 0.9329, 0.6268], ["O", 0.0052, 0.013, 0.1637], ["O", 0.1453, 0.2526, 0.8364], ["O", 0.954, 0.7838, 0.7897], ["O", 0.3931, 0.652, 0.9976], ["O", 0.6178, 0.1274, 0.8238], ["Hf", 0.2131, 0.6626, 0.0578], ["O", 0.6651, 0.5197, 0.2744], ["Hf", 0.451, 0.8299, 0.9885], ["O", 0.3783, 0.6634, 0.6347], ["Ca", 0.823, 0.394, 0.9918], ["O", 0.8781, 0.334, 0.4737], ["Ca", 0.2572, 0.7776, 0.7307], ["Hf", 0.4612, 0.5078, 0.6152], ["Hf", 0.2329, 0.3549, 0.5467], ["Hf", 0.7923, 0.1193, 0.808], ["O", 0.0018, 0.8166, 0.3318], ["Hf", 0.877, 0.124, 0.0757], ["O", 0.3877, 0.146, 0.7713], ["O", 0.5885, 0.2842, 0.3811], ["Hf", 0.6929, 0.6039, 0.1244], ["Hf", 0.9552, 0.4859, 0.5282], ["Hf", 0.2741, 0.0125, 0.4883], ["Hf", 0.986, 0.1822, 0.5121], ["O", 0.0623, 0.333, 0.6125], ["O", 0.8581, 0.5362, 0.1311], ["O", 0.5284, 0.3203, 0.6152], ["O", 0.1202, 0.2674, 0.4023], ["O", 0.7736, 0.0117, 0.1834], ["O", 0.3961, 0.5515, 0.2226], ["O", 0.5912, 0.0607, 0.5959], ["O", 0.5409, 0.5696, 0.469], ["O", 0.2265, 0.4779, 0.0728], ["O", 0.9667, 0.5135, 0.7195], ["O", 0.7902, 0.7522, 0.2179], ["Hf", 0.11, 0.1618, 0.2526], ["Ca", 0.0922, 0.919, 0.0077], ["O", 0.4916, 0.9596, 0.1182], ["O", 0.9364, 0.143, 0.3383], ["Hf", 0.5035, 0.4506, 0.33], ["O", 0.2391, 0.2663, 0.1845], ["O", 0.2173, 0.1084, 0.0082], ["O", 0.8069, 0.9562, 0.713], ["O", 0.1146, 0.0537, 0.5725], ["Hf", 0.6395, 0.8833, 0.2063], ["O", 0.6222, 0.7676, 0.0602], ["O", 0.0254, 0.4362, 0.9285], ["O", 0.1401, 0.6442, 0.2425], ["O", 0.8075, 0.6065, 0.8856], ["O", 0.9077, 0.2151, 0.9142], ["O", 0.9017, 0.9902, 0.5078], ["O", 0.7905, 0.3504, 0.7827], ["O", 0.3647, 0.3193, 0.9711], ["O", 0.3498, 0.9311, 0.8683], ["O", 0.6054, 0.4895, 0.0207], ["O", 0.8277, 0.0031, 0.9434], ["Ca", 0.7577, 0.8208, 0.8728], ["Hf", 0.4287, 0.4655, 0.0635], ["O", 0.3588, 0.4131, 0.4341], ["O", 0.2683, 0.8148, 0.4279], ["O", 0.0238, 0.2506, 0.1106], ["O", 0.1707, 0.6722, 0.8841], ["Hf", 0.9554, 0.6672, 0.2144], ["O", 0.5618, 0.8633, 0.8496], ["Hf", 0.9947, 0.9248, 0.6698], ["Ca", 0.4067, 0.1687, 0.1179], ["Hf", 0.9974, 0.6261, 0.8676], ["Ca", 0.4636, 0.7783, 0.5002], ["O", 0.4863, 0.3421, 0.1801], ["O", 0.1116, 0.9672, 0.7998], ["O", 0.3176, 0.4155, 0.6815], ["O", 0.9222, 0.1639, 0.685], ["Ca", 0.5016, 0.3075, 0.8091], ["O", 0.0231, 0.7115, 0.047], ["O", 0.0771, 0.7884, 0.5837], ["Hf", 0.4913, 0.9999, 0.751], ["Hf", 0.7512, 0.5196, 0.7366], ["O", 0.3184, 0.1898, 0.5365]]}, "run_times": ["r²SCAN and HSE06 on the channel's crystal in our DFT code (8 atoms): 8 s on 16 vCPUs (Intel Xeon).", "melt, quench and vibrations of the glass with PET-MAD, 6 runs (100 atoms): 1,491 to 6,026 s each on 4 vCPUs (AMD EPYC).", "r²SCAN relaxation of the glass in our DFT code, 6 runs (100 atoms): 121 to 696 s each on 16 vCPUs (AMD EPYC).", "levels of the glass in our DFT code, once with HSE06 and twice with dielectric-dependent PBE0, 6 runs (100 atoms): 595 to 1,280 s each on 16 vCPUs (AMD EPYC, Intel Xeon).", "melt and quench of the insulator on the channel with PET-MAD, 10 runs (277 atoms): 657 to 1,411 s each on 16 vCPUs (AMD EPYC, Intel Xeon).", "r²SCAN relaxation of the stack in our DFT code, 10 runs (373 atoms): 231 to 548 s each on 16 vCPUs (AMD EPYC, Intel Xeon)."]}